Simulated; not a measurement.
{"formula": "K3Mn2Br5Cl2", "space_group": "I4/mmm", "property": "electric field gradients and quadrupole couplings", "method": {"name": "r²SCAN+U+rVV10 (U = 1.7 eV on Mn)", "program": "dft", "known_error": "In our tests on 74 crystals, none a known magnet or with a U, 83 quadrupole couplings lay typically 10% from the measured ones, but small ones can be far off, and in four salts with nearly degenerate d orbitals Fe's Mössbauer splittings were mostly 1.6 to 3 times too large."}, "notes": ["The gradients are for atoms at rest. Vzz is the tensor's principal value of largest size. A coupling is the size of eQVzz/h, for the isotope's tabulated quadrupole moment Q (Stone, IAEA, INDC(NDS)-0833, 2021). A site's number counts its element's sites in the structure's order.", "The gradients are those of the magnetic state, whose order, uneven filling of the orbitals or slight distortion can give a site a gradient or an asymmetry that the structure's symmetry forbids. Where it makes a site's atoms differ, the largest is given. An NQR line leaves out the hyperfine field of that order, which would split it.", "The remaining notes are on the crystal's structure and ground state.", "In our tests on five chlorides and bromides, the gap in r²SCAN with a U was up to 1.5 eV too narrow.", "r²SCAN+U+rVV10 can choose the wrong magnetic order, or give one to a crystal that really has none."], "caution": "The crystal's structure or ground state is in some doubt; see the notes after the results.", "values": {"sites": {"K1": {"Vzz_1e21_V_per_m2": 0.26, "asymmetry": 0.0, "isotope": "39K", "quadrupole_coupling_size_MHz": 0.382, "highest_NQR_line_MHz": 0.191}, "K2": {"Vzz_1e21_V_per_m2": -1.24, "asymmetry": 0.0, "isotope": "39K", "quadrupole_coupling_size_MHz": 1.81, "highest_NQR_line_MHz": 0.904}, "Mn": {"Vzz_1e21_V_per_m2": -2.07, "asymmetry": 0.0, "isotope": "55Mn", "quadrupole_coupling_size_MHz": 16.5, "highest_NQR_line_MHz": 4.94}, "Br1": {"Vzz_1e21_V_per_m2": 20.6, "asymmetry": 0.0, "isotope": "79Br", "quadrupole_coupling_size_MHz": 154, "highest_NQR_line_MHz": 76.9}, "Br2": {"Vzz_1e21_V_per_m2": 18.7, "asymmetry": 0.18, "isotope": "79Br", "quadrupole_coupling_size_MHz": 140, "highest_NQR_line_MHz": 70.2}, "Cl": {"Vzz_1e21_V_per_m2": 6.12, "asymmetry": 0.0, "Vzz_axis": "along c (towards a neighbouring Mn)", "isotope": "35Cl", "quadrupole_coupling_size_MHz": 12.1, "highest_NQR_line_MHz": 6.04}}}, "structure": {"cell": {"a": 5.301, "c": 25.763}, "sites": [["K", "2a", 0, 0, 0], ["K", "4e", 0, 0, 0.1823], ["Mn", "4e", 0, 0, 0.3946], ["Br", "2b", 0, 0, 0.5], ["Br", "8g", 0, 0.5, 0.0994], ["Cl", "4e", 0, 0, 0.2999]], "relaxed_in": "r²SCAN+U+rVV10 (U = 1.7 eV on Mn)", "starting_structure": "a calculated one from the Alexandria database"}, "ground_state": {"method": "r²SCAN+U+rVV10", "program": "dft", "energy_above_hull_meV_per_atom": 58, "magnetic_order": "antiferromagnetic"}, "notes_on_the_results": {"notes": ["By Löwdin's projections, Cl's p orbital along the axis of Vzz holds 1.84 electrons, and the two across it 1.95 each on average. These counts move charge from anions to cations, so they compare only between sites with like neighbours, and to about 0.03 electron. In our tests an imbalance of under 0.2 electron followed the gradient poorly.", "The remaining notes are on the crystal's structure and ground state.", "In rougher runs, whose k-points may differ, another magnetic order lies only 1.7 meV per Mn above the one that is given, and has a gap in r²SCAN+U+rVV10 that is about 0.4 eV narrower."]}, "run_times": {"this_property": ["r²SCAN+U+rVV10 single point with electric field gradients (24 atoms, 75 k-points, spin-polarised): 46 s on 16 vCPUs (Intel Xeon).", "r²SCAN+U+rVV10 single point (24 atoms, 75 k-points, spin-polarised): 43 s on 16 vCPUs (Intel Xeon).", "Together these used 24 vCPU-minutes."]}}